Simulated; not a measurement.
{"film": "amorphous In–Ga–Zn oxide (In:Ga:Zn = 2:3:1)", "defect": "one H in an oxygen vacancy", "method": "Plane-wave PAW DFT in VASP 6.6.1, with the potentials In_d, Ga_d_GW, Zn, O and H, at 450 eV, in a periodic amorphous cell of about 72 metal atoms, made self-consistent at the one k-point (¼, ¼, ¼). Each run begins with a rough one in PBEsol, which in a charged cell gives a BRMIX warning, as it starts from neutral atoms. Every run is a single point at a structure that r²SCAN relaxed in our DFT code, in a cell that a learned potential had quenched. A defect's structure is a minimum from a search about one site. It needn't be the lowest there, nor its charge the stable one. The cell has one defect for about 100 O, and a uniform background cancels any charge. Its O are matched to the perfect film's by the least movement, which also names any vacant site, and a distance from the defect is from the nearest of that site and its H. r²SCAN and LAK are meta-GGAs, and HSE06 is a screened hybrid. A quadrupole coupling, as NMR sees it, is C_Q = eQV_zz/h, where V_zz is the largest principal value in size of the electric field gradient at the nucleus, with the atoms at rest and no spin. η is that tensor's asymmetry, from 0 to 1, and near 1 the sign of C_Q means little. Q is 2.85783 for ²H, −25.58 for ¹⁷O, 772 for ¹¹⁵In, 107 for ⁷¹Ga and 122 for ⁶⁷Zn, in mb (Pyykkö, Mol. Phys. 116, 1328, 2018), the last good to 8%. The cores are frozen, so their polarisation is left out. The atoms described are any H, any hydroxyl's O, the nearest metal to any H on metal and, where electrons are trapped, the nearby metal or pair of metals whose spheres gain most s electrons in r²SCAN. Beside an H, those must also match the metals that hold the electrons in our DFT code. If that leaves no O or no metal, the most changed one is added, which is that within 4 Å whose 1s level the defect moves most, up or down. In, Ga and Zn count as bonded to O within 2.65, 2.35 and 2.5 Å, and to H within 2.45, 2.2 and 2.25, and H to O within 1.3.", "film's_making": "The film is modelled by 8 cubic, periodic and stoichiometric cells of 174 atoms, with no surface and no hydrogen of their own. A learned potential cooled each from a melt, at 10 K/ps from 1,900 to 700 K, at no pressure. r²SCAN relaxed the cells to zero pressure, though a cube keeps a shear stress of about 1 GPa, and aged them: it put a vacancy (neutral, and +2) or a proton at each O, or a hydride beside each metal atom, relaxed, undid that and relaxed again, and kept any form that was over 0.04 eV lower with no O–O or metal–metal bond. A wider search can still find lower ones. A sputtered or ALD film isn't made so, and its structure may differ.", "known_errors": "Against PySCF's r²SCAN with all electrons in 11 small molecules, the gradients at In, Ga and Zn were on average 10 to 12% too small with the usual potentials, and 2 to 4% with semicore ones, which free the next s and p shells. With either they were about 4% too small at O, and 3% too large at H. In four cells of amorphous InGaZnO₄, semicore potentials raised In's by 10%, Ga's by 9% and Zn's by 4%. No value here is corrected for that. In five defects' cells with the usual potentials, a cutoff of 600 eV or four k-points moved an element's in r²SCAN by under 1% on average. No larger cell was tried, and no second code has repeated a film.", "lab_check": "Against seven measured couplings of Zn, Ga and O in crystalline oxides and hydroxides, r²SCAN's median miss was 20%, which misses our bar of 15%, LAK's 20% and HSE06's 18%. r²SCAN's were 20 to 26% too small at three Ga, 43% at the one Zn, and up to 17% too large at three O. With semicore potentials, which we tried afterwards, its median miss was 18%. We found none at In or H, or in a film.", "series": "Quadrupole couplings: single H atoms in oxygen vacancies in amorphous In–Ga–Zn oxide (In:Ga:Zn = 2:3:1)", "cell": {"name": "cell 4, site 168", "atoms_with_no_defect": "In24 Ga36 Zn12 O102", "side_Å": 13.04, "film's_density_g/cm³": 5.81}, "charge": "−1", "hydrogen_is": "H on metal", "metals_about_the_vacant_site_in_the_perfect_film": "In2Ga", "atoms_within_4_Å_of_the_defect_or_described_below,_by_their_numbers_in_this_cell,_xyz_in_Å": "the vacant site: -0.36 0.04 0.51; H 173: 0.00 0.00 0.00; In 21: 0.84 0.79 1.35; O 141: -0.38 -0.94 2.42; O 170: -1.76 1.38 1.71; Ga 30: 0.45 1.21 -1.88; In 7: -2.48 0.82 -0.18; Ga 50: -0.94 -2.18 1.04; O 126: -2.25 -1.42 -0.11; O 114: 1.25 2.11 -0.46; O 82: 0.86 -0.48 -2.50; O 72: -1.41 1.35 -1.86; O 140: 0.48 -2.72 0.02; Zn 61: 1.56 -1.99 -1.45; Zn 64: -1.96 0.04 3.12; O 100: 2.69 -0.03 1.94; O 148: 3.20 -1.41 -0.69; O 81: 1.40 2.10 2.85; Ga 54: -2.34 -3.64 2.39", "about_this_form": ["Its H is bonded as at charge +1, and metals nearby trap the two further electrons. Except in Ga-rich films with no In, such forms nearly always lie over their site's form at +1 in HSE06, even with the Fermi level at the conduction edge."], "nuclei": [{"nucleus": "²H of atom 173", "is": "an H on metal", "neighbours_(and_how_many_O_each_metal_has)": "In at 1.78 Å (4 O); nearest O at 2.49 and 2.62 Å", "C_Q_MHz": {"r²SCAN": 0.043, "LAK": 0.045, "HSE06": 0.044}, "η": {"r²SCAN": 0.3, "LAK": 0.31, "HSE06": 0.29}}, {"nucleus": "¹⁷O of atom 141", "is": "the most changed O within 4 Å", "neighbours_(and_how_many_O_each_metal_has)": "Ga at 1.94 Å (3 O), Zn at 1.99 Å (4 O), In at 2.12 Å (5 O), In at 2.38 Å (4 O)", "from_the_defect_Å": 2.15, "in_the_perfect_film": "Ga at 1.91 Å (4 O), Ga at 1.95 Å (4 O), Zn at 2.13 Å (4 O), In at 2.42 Å (5 O)", "moved_from_there_Å": 1.43, "in_the_perfect_film_in_r²SCAN": {"C_Q_MHz": 2.79, "η": 0.59}, "C_Q_MHz": {"r²SCAN": -2.55, "LAK": -2.38, "HSE06": -2.69}, "η": {"r²SCAN": 0.35, "LAK": 0.4, "HSE06": 0.27}}, {"nucleus": "¹¹⁵In of atom 21", "is": "the nearest metal to an H on metal", "neighbours": "O at 2.07, 2.11, 2.27 and 2.38 Å; H at 1.78 Å; nearest metal Ga at 3.28 Å", "from_the_defect_Å": 1.65, "in_the_perfect_film": "O at 2.01, 2.02, 2.05 and 2.10 Å; nearest metal In at 3.23 Å", "moved_from_there_Å": 0.44, "in_the_perfect_film_in_r²SCAN": {"C_Q_MHz": -315, "η": 0.58}, "C_Q_MHz": {"r²SCAN": -446, "LAK": -443, "HSE06": -471}, "η": {"r²SCAN": 0.25, "LAK": 0.25, "HSE06": 0.25}}, {"nucleus": "⁷¹Ga of atom 54", "is": "a metal with a share of the trapped electrons", "neighbours": "O at 1.84, 1.90 and 1.91 Å; nearest metal Ga at 2.43 Å", "from_the_defect_Å": 4.59, "in_the_perfect_film": "O at 1.80, 1.87, 1.87 and 1.91 Å; nearest metal Ga at 3.13 Å", "moved_from_there_Å": 0.18, "s_electrons_gained_in_r²SCAN": 0.12, "in_the_perfect_film_in_r²SCAN": {"C_Q_MHz": -11.6, "η": 0.48}, "C_Q_MHz": {"r²SCAN": -29.0, "LAK": -30.4, "HSE06": -30.3}, "η": {"r²SCAN": 0.24, "LAK": 0.22, "HSE06": 0.24}}, {"nucleus": "⁷¹Ga of atom 50", "is": "a metal with a share of the trapped electrons", "neighbours": "O at 1.83, 1.91 and 1.94 Å; nearest metal Ga at 2.43 Å", "from_the_defect_Å": 2.36, "in_the_perfect_film": "O at 1.79, 1.82, 1.83 and 1.95 Å; nearest metal Ga at 3.13 Å", "moved_from_there_Å": 0.66, "s_electrons_gained_in_r²SCAN": 0.06, "in_the_perfect_film_in_r²SCAN": {"C_Q_MHz": -17.8, "η": 0.81}, "C_Q_MHz": {"r²SCAN": -17.2, "LAK": -18.2, "HSE06": -18.3}, "η": {"r²SCAN": 0.4, "LAK": 0.34, "HSE06": 0.36}}], "other_atoms_within_4_Å": {"columns": "the atom (and its neighbours), its distance from the defect in Å, C_Q in MHz in the perfect film in r²SCAN, the same here in r²SCAN, LAK and HSE06, and η here in r²SCAN", "rows": ["O 170 (In2Zn) 2.28 6.01 3.19 2.92 3.40 0.81", "Ga 30 (4 O) 2.28 11.3 -11.1 -11.1 -11.5 0.94", "In 7 (5 O, was 6 O) 2.36 256 208 207 218 0.56", "O 126 (InGa2) 2.47 5.41 5.79 5.38 6.06 0.52", "O 114 (InGa2) 2.49 5.33 4.89 4.52 5.13 0.73", "O 82 (Ga2Zn) 2.69 5.73 5.66 5.24 5.89 0.34", "O 72 (InGaZn) 2.70 5.25 5.31 4.90 5.55 0.51", "O 140 (GaZn2) 2.76 5.50 5.41 4.99 5.63 0.62", "Zn 61 (4 O) 2.91 5.0 11.3 11.4 11.5 0.28", "Zn 64 (4 O) 3.07 21.6 31.5 32.0 31.8 0.64", "O 100 (In2Ga) 3.32 4.15 4.41 3.98 4.71 0.42", "O 148 (GaZn2) 3.57 4.67 4.67 4.26 4.88 0.57", "O 81 (In3) 3.58 5.95 5.76 5.36 6.02 0.26"]}, "run_times": ["r²SCAN ground state, with core levels and field gradients, in VASP, 2 runs (174 atoms): 665 to 980 s each on 16 vCPUs (Intel Xeon).", "LAK ground state, with core levels and field gradients, in VASP (174 atoms): 861 s on 16 vCPUs (Intel Xeon).", "HSE06 ground state, with core levels and field gradients, in VASP (174 atoms): 4,352 s on 16 vCPUs (AMD EPYC)."]}